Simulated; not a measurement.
{"formula": "Tl5At2F3", "space_group": "C2/m", "property": "effective masses", "method": {"name": "r²SCAN+rVV10 without spin–orbit coupling or phonons, as the bare bands' conductivity masses, averaged over each edge's carriers at 300 K", "program": "The DFT code and BoltzTraP2 26.3.1", "known_error": "Without spin–orbit coupling, masses in compounds of Tl, Pb, Bi, Po or At can be far off, and in our tests on two lead chalcogenides were about four times the measured ones or more."}, "notes": ["A carrier's mass is the harmonic mean over directions.", "The distance to the next band is the least at one k-point, among the states within 0.1 eV of the edge.", "Spin–orbit coupling on its heavy atoms can change the masses markedly.", "Coordinates of k are in the reciprocal axes of the conventional cell.", "The remaining notes are on the crystal's structure and ground state.", "Nearly all the compounds of At from which the hull is built are copies of like elements' compounds, so a missing competing phase is likelier than usual.", "Spin–orbit coupling, left out unless a result names it, is strong in At. In our r²SCAN tests it raised four astatides' formation energies by 0.2 eV per At atom, lowered KAtF₄'s by as much, and narrowed the astatides' gaps by up to 0.9 eV.", "Without spin–orbit coupling, the gap in r²SCAN+rVV10 of a halide of Tl or Pb is typically about 10% too narrow.", "With spin–orbit coupling a gap in r²SCAN+rVV10 is usually too narrow, so it needn't be nearer the real one than the gap without."], "caution": "The crystal's structure or ground state is in some doubt; see the notes after the results.", "values": {"electron_mass_mₑ": 0.64, "electron_masses_by_direction_mₑ": {"at 11° from [10−1]": 0.45, "at 24° from the normal to the ab plane": 0.53, "along b": 1.7}, "electron_density_of_states_mass_mₑ": 1.4, "effective_density_of_conduction_states_at_300_K_per_cm3": 4.2e+19, "conduction_bottom_at": "near k = (0, 0.42, 0.5)", "distance_to_the_next_conduction_band_eV": 0.28, "hole_mass_mₑ": 0.5, "hole_masses_by_direction_mₑ": {"at 7° from the normal to the bc plane": 0.27, "along b": 0.61, "at 7° from c": 1.6}, "hole_density_of_states_mass_mₑ": 0.61, "effective_density_of_valence_states_at_300_K_per_cm3": 1.2e+19, "valence_top_at": "zone-boundary point k = (1, 0, −0.5)", "distance_to_the_next_valence_band_eV": 0.48}, "structure": {"cell": {"a": 12.461, "b": 4.988, "c": 9.121, "beta": 94.43}, "sites": [["Tl", "2a", 0, 0, 0], ["Tl", "4i", 0.1364, 0, 0.4427], ["Tl", "4i", 0.4009, 0, 0.2573], ["At", "4i", 0.329, 0, 0.8358], ["F", "2d", 0, 0.5, 0.5], ["F", "4i", 0.035, 0, 0.6944]], "relaxed_in": "r²SCAN+rVV10", "starting_structure": "a guess, made by putting other elements into another crystal's structure, with its cell estimated from like compounds, by learned potentials and a fit to DFT's volumes"}, "ground_state": {"method": "r²SCAN+rVV10", "program": "dft", "energy_above_hull_meV_per_atom": 32, "magnetic_order": "none"}, "notes_on_the_results": {"notes": ["The remaining notes are on the crystal's structure and ground state.", "The crystal's relaxation moved far from the starting structure."]}, "run_times": {"this_property": ["r²SCAN+rVV10 single point with band energies, 6 runs (10 atoms, 30 k-points): from 17 s (bands at 163 k-points) to 40 s (bands at 320 k-points) on 16 vCPUs (Intel Xeon), summing to 2.9 min.", "r²SCAN+rVV10 single point with band energies (10 atoms, 30 k-points, bands at 1 k-point): 33 s on 4 vCPUs (Intel Xeon).", "BoltzTraP2, band interpolation and Boltzmann transport (10 atoms, 4 bands, 725 irreducible k-points): 28 s on 4 vCPUs (AMD EPYC).", "Together these used 50 vCPU-minutes."]}}